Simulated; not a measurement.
{"formula": "LaOsSi3", "space_group": "I4mm", "property": "electric field gradients and quadrupole couplings", "method": {"name": "r²SCAN", "program": "dft", "known_error": "These runs use's own PAW data, which differ from the ground state's."}, "notes": ["The gradients are for atoms at rest. Vzz is the tensor's principal value of largest size. A coupling is the size of eQVzz/h, for the isotope's tabulated quadrupole moment Q (Stone, IAEA, INDC(NDS)-0833, 2021). A site's number counts its element's sites in the structure's order.", "Spin–orbit coupling is left out, which can move the gradients at and beside Os. In our tests it moved some heavy elements' by next to nothing, and Bi's in Bi₂Se₃ by over half.", "We haven't compared a gradient at Os with measurement, so the known error doesn't cover it."], "caution": "Some of these results are doubtful; see the notes after them.", "structure": {"cell": {"a": 4.284, "c": 9.995}, "sites": [["La", "2a", 0, 0, 0], ["Os", "2a", 0, 0, 0.3427], ["Si", "2a", 0, 0, 0.5785], ["Si", "4b", 0, 0.5, 0.2379]], "relaxed_in": "r²SCAN", "starting_structure": "a calculated one from the Materials Project"}, "values": {"sites": {"La": {"Vzz_1e21_V_per_m2": 2.52, "asymmetry": 0.0, "isotope": "139La", "quadrupole_coupling_size_MHz": 12.6, "highest_NQR_line_MHz": 2.69}, "Os": {"Vzz_1e21_V_per_m2": -6.26, "asymmetry": 0.0, "Vzz_axis": "along c (towards a neighbouring Si)", "isotope": "189Os", "quadrupole_coupling_size_MHz": 130, "highest_NQR_line_MHz": 65.1}, "Si1": {"Vzz_1e21_V_per_m2": -4.11, "asymmetry": 0.0}, "Si2": {"Vzz_1e21_V_per_m2": 7.61, "asymmetry": 0.27}}}, "ground_state": {"method": "r²SCAN", "program": "dft", "energy_above_hull_meV_per_atom": 3, "magnetic_order": "none"}, "notes_on_the_results": {"notes": ["By Löwdin's projections in the DFT code, Os's d orbitals hold 7.29 electrons, and dxy + dx²−y² − (dxz + dyz)/2 − dz² is −0.04, with z along the axis of Vzz. These counts move charge from anions to cations, so they compare only between sites with like neighbours, and to about 0.03 electron. A positive imbalance makes Vzz more positive, but uneven p orbitals, which aren't counted, often outweigh it.", "At La, Si1 and Si2, a coarser mesh of k-points may change the gradient by up to a quarter, or by 0.04 × 10²¹ V/m² where it is small."]}, "run_times": {"this_property": ["r²SCAN single point with electric field gradients (5 atoms, 4,500 k-points): 73 s on 4 vCPUs (Intel Xeon).", "r²SCAN single point with electric field gradients on a coarser k-mesh as a check (5 atoms, 2,025 k-points): 32 s on 4 vCPUs (Intel Xeon).", "r²SCAN single point (5 atoms, 972 k-points): 12 s on 4 vCPUs (AMD EPYC).", "Together these used 7.8 vCPU-minutes."]}}